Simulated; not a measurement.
{"formula": "CaMgSi2O6", "space_group": "C2/c", "property": "relaxed structure and ground state", "method": {"name": "rVV10", "program": "VASP 6.6.1", "in_general": "The crystal is relaxed with density functional theory in VASP, a plane-wave PAW code, using rVV10, a nonlocal van der Waals functional, with spin. DFT starts from a learned potential's guess (PET-MAD or PET-OMat) where that lies near the starting structure, and from the starting structure too where the guess goes far. A few collinear magnetic orders are tried wherever a moment survives, and the relaxation keeps the starting symmetry unless such an order lowers it. All this is at 0 K, for perfectly ordered crystals, without zero-point energy, spin–orbit coupling or a Hubbard U. VASP gives the energies, forces and stresses, and our own optimiser moves the atoms and the cell, with the stress corrected for the finite cutoff."}, "structure": {"cell": {"a": 9.843, "b": 8.959, "c": 5.304, "beta": 105.75}, "sites": [["Ca", "4e", 0, 0.1978, 0.25], ["Mg", "4e", 0, 0.5916, 0.25], ["Si", "8f", 0.2138, 0.0943, 0.7701], ["O", "8f", 0.1153, 0.4115, 0.1421], ["O", "8f", 0.1378, 0.2511, 0.6766], ["O", "8f", 0.1484, 0.0199, 0.0061]], "relaxed_in": "rVV10", "starting_structure": "a measured one from the Crystallography Open Database", "before_relaxation": {"space_group": "C2/c", "cell": {"a": 9.74, "b": 8.917, "c": 5.25, "beta": 105.87}, "sites": [["Ca", "4e", 0, 0.1985, 0.25], ["Mg", "4e", 0, 0.5919, 0.25], ["Si", "8f", 0.2138, 0.0932, 0.7706], ["O", "8f", 0.1155, 0.4131, 0.1419], ["O", "8f", 0.1391, 0.2502, 0.6822], ["O", "8f", 0.1493, 0.0174, 0.0046]]}}, "values": {"volume_Å3_per_atom": 11.25, "density_g_per_cm3": 3.2, "formation_energy_eV_per_atom": -3.092, "band_gap_eV": 4.88, "least_direct_gap_eV": 4.88, "magnetic_order": "none"}, "measured": ["Measured at an unlisted temperature: a = 9.740 Å, b = 8.917 Å, c = 5.250 Å and β = 105.87° (Thompson and Downs, American Mineralogist, 2007; COD 1000007). The relaxed volume is 2.6% larger. In the measured cell, the relaxed fractional coordinates put every atom within 0.03 Å of its measured place."], "notes_on_the_results": {"notes": ["Relaxed CaMgSi₂O₆: space group C2/c, 20 atoms in the primitive cell, 11.25 Å³ per atom, 3.20 g/cm³", "Neighbours: Ca has 8 O at 2.35 to 2.72 Å. Mg has 6 O (2 at 2.06, 2 at 2.08 and 2 at 2.14 Å) [MgO₆ octahedron, angles 82 to 94°]. Si has 4 O at 1.61 to 1.71 Å [SiO₄ tetrahedron, angles 103 to 118°]. O1 has 1 Si at 1.62 Å, 2 Mg at 2.08 and 2.14 Å and 1 Ca at 2.37 Å. O2 has 1 Si at 1.61 Å, 1 Mg at 2.06 Å and 1 Ca at 2.35 Å. O3 has 2 Si at 1.69 and 1.71 Å (135° apart) and 2 Ca at 2.59 and 2.72 Å. The shortest Mg–Mg distance is 3.12 Å, Ca–Si 3.12 Å, Si–Si 3.14 Å, Mg–Si 3.24 Å and Ca–Mg 3.25 Å.", "Formation energy: −3.092 eV per atom, from fcc Ca (space group Fm-3m), hcp Mg (space group P6_3/mmc), Si (space group Fd-3m) and O₂ molecules.", "Magnetism: no moments survive from a start with parallel spins.", "Band gap (rVV10): 4.88 eV, direct, at Γ."]}, "run_times": {"this_calculation": ["VASP, rVV10 single point, 2 runs (20 atoms): 46 s (24 k-points, spin-polarised, light settings) and 1.7 min (90 k-points) on 32 vCPUs (Intel Xeon).", "The learned potential PET-OMat, finite-difference Hessian to precondition DFT's relaxation (20 atoms): 14 s on 4 vCPUs (AMD EPYC).", "VASP, rVV10 relaxation (20 atoms, 24 k-points, 3 steps): 2.0 min on 32 vCPUs (Intel Xeon).", "VASP, rVV10 single point with band energies (20 atoms, 45 k-points, bands at 120 k-points): 2.3 min on 32 vCPUs (Intel Xeon).", "Together these used 3.6 vCPU-hours."]}}